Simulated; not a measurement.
{"molecule": "AlClBr", "what": "The cross section and rate for the ionisation of bromochloroaluminium by electrons, with its polarisability, in the gas", "formula": "AlBrCl", "about": "Each species is calculated as one molecule in vacuum, in its lowest form found. Molecules are chosen to fill series, and some have never been made.", "series": ["The ions of MClBr, in the gas", "The ions of AlBrX, in the gas", "The ions of AlClX, in the gas", "The ions of AlClₙBr, in the gas", "The ions of AlCl₂₋ₙBrₙ, in the gas", "The ions of AlClBrₙ, in the gas"], "method": {"structure": "The lowest form found of the neutral, a doublet, from starts that the learned potential OrbMol-v2 proposed. It was relaxed in ωB97X-D3(BJ), in PySCF.", "cross_section": "The binary-encounter-Bethe (BEB) model of Kim and Rudd (Phys. Rev. A 50, 3954), a formula with no fitted constant, on the binding and kinetic energies of Hartree–Fock orbitals from PySCF 2.15.1. Those are in def2-TZVP. The level with the largest share (94%) of the orbital that ωB97X-D3(BJ)'s ion lacks is moved to ωB97M-V's vertical ionisation energy, as is any that lies above that, and the others keep Hartree–Fock's energies, which are often too deep. The rates depend strongly on those levels, so they're rougher than the peak. It's the total over all the ions that a collision gives, but leaves out excitation followed by autoionisation. Orbitals of like energies are listed together. Atoms beyond Ne have that basis uncontracted, and SBKJC core potentials, after Huo and Kim (Chem. Phys. Lett. 319, 576). Ionisation from those cores is left out.", "on_G₀W₀'s_levels": "The same sum, on ωB97X-D3(BJ)'s orbitals in that basis, with their binding energies from PySCF's G₀W₀ (density-fitted, by analytic continuation), and with no level moved. Each estimates a band of the photoelectron spectrum, without spin–orbit coupling, though beyond about 20 eV a real band often breaks up into satellites. Levels that DFT puts deeper than 40 eV only keep DFT's energies, and are marked so. A level's make-up is Löwdin's, in the free atoms' orbitals. Each spin has levels of its own, which only roughly stand for the ion's multiplets.", "dipole_and_polarisability": "ωB97M-V without its VV10 term, in PySCF, with all electrons in x2c-TZVPPall and diffuse functions. The polarisability is the electronic part alone, from the dipole in small static fields."}, "checks_against_measurements": ["On 13 measured peak cross sections of main-group molecules (etchants, CO2 and halides of Si, Ga, Ge and Sn), BEB on Hartree–Fock's levels is off by a mean of 1.54 Å² (20.6%), and it misses the limits that were set beforehand (20% in values, 50% in their differences, and 85% of those with the right sign). Its mean signed error is -9.8%, and its largest is 3.71 Å². Its differences between related molecules are 38% off, and 10 of the 11 that are clearly not zero have the right sign. On those 13, BEB on G₀W₀'s levels is off by 22.7%, and misses the limits too. On 7 more (alcohols, oxides of nitrogen and C2H2), which are too few to judge, the two are off by 12.5% and 20.6%, or 16.1% and 19.5% with a rough value for SiMe4.", "The rates, and the cross sections away from the peak, aren't checked.", "On 240 measured photoelectron bands up to 20 eV, of 50 small closed-shell molecules with no metal (matched in order), G₀W₀ is off by a mean of 0.24 eV (1.6%) and at most 1.0 eV, which passes the limit of 3% that was set beforehand. On 58 measured first bands of closed shells, many with heavy atoms, G₀W₀ is off by a mean of 0.15 eV (1.3%) and at most 0.5 eV, which passes the limit of 3% that was set beforehand. Radicals' aren't checked.", "On 16 measured polarisabilities (of hydrides, halides, three metallocenes and OsO4), ωB97M-V is off by a mean of 0.31 Å³ (3.6%), which passes the limit of 6% that was set beforehand, as do its trends. It had no case like this one, so this counts as unchecked."], "vertical_ionisation_energy_eV": {"ωB97M-V": 8.56, "PBE0-D3(BJ)": 8.73, "r²SCAN-D4": 8.74, "B2GP-PLYP-D3(BJ)": 8.63, "CCSD(T)": 8.62}, "Hartree–Fock_orbitals_[binding_eV,kinetic_eV,electrons]": [[9.3, 13.2, 1, "moved to the ionisation energy"], [11.7, 17.8, 4], [13.0, 21.1, 3], [13.3, 19.8, 2], [13.8, 19.3, 1], [15.3, 18.0, 1], [16.0, 16.4, 1], [28.1, 13.0, 2], [29.6, 14.1, 2]], "BEB_cross_section_Å²": {"10 eV": 0.222, "12 eV": 0.58, "15 eV": 2.1, "20 eV": 4.82, "30 eV": 7.92, "50 eV": 9.94, "70 eV": 10.0, "100 eV": 9.33, "200 eV": 6.93, "500 eV": 3.86, "1000 eV": 2.29}, "its_peak": {"eV": 61, "Å²": 10.1}, "BEB_rate_coefficient_for_Maxwellian_electrons_m³_per_s": {"kT = 2 eV": {"value": 3.9e-16, "with_the_methods'_highest_and_lowest_ionisation_energies": [3.6e-16, 3.9e-16]}, "kT = 3 eV": {"value": 2.9e-15, "with_the_methods'_highest_and_lowest_ionisation_energies": [2.7e-15, 2.9e-15]}, "kT = 5 eV": {"value": 1.7e-14, "with_the_methods'_highest_and_lowest_ionisation_energies": [1.7e-14, 1.7e-14]}, "kT = 10 eV": {"value": 8.2e-14, "with_the_methods'_highest_and_lowest_ionisation_energies": [8.1e-14, 8.2e-14]}}, "on_G₀W₀'s_levels": {"G₀W₀_levels_[binding_eV,kinetic_eV,electrons,make-up]": [[8.9, 13.7, 1, "41% Al 3s, 25% Al 3p"], [11.3, 18.4, 4, "85% Br 4p"], [12.4, 20.7, 4, "79% Cl 3p"], [12.8, 19.5, 1, "49% Br 4p, 39% Cl 3p"], [13.2, 19.7, 1, "50% Br 4p, 38% Cl 3p"], [14.6, 17.1, 1, "52% Cl 3p, 21% Br 4p"], [15.1, 15.9, 1, "45% Cl 3p, 27% Al 3s"], [24.2, 13.4, 2, "83% Br 4s"], [25.2, 14.1, 2, "82% Cl 3s"]], "BEB_cross_section_Å²": {"10 eV": 0.146, "12 eV": 0.594, "15 eV": 2.39, "20 eV": 5.3, "30 eV": 8.65, "50 eV": 10.8, "70 eV": 10.8, "100 eV": 9.99, "200 eV": 7.38, "500 eV": 4.09, "1000 eV": 2.42}, "its_peak": {"eV": 60, "Å²": 10.9}, "BEB_rate_coefficient_for_Maxwellian_electrons_m³_per_s": {"kT = 2 eV": 3.9e-16, "kT = 3 eV": 3.1e-15, "kT = 5 eV": 1.9e-14, "kT = 10 eV": 8.9e-14}, "agreement": "Its first level, at 8.93 eV, is 4% above ωB97M-V's vertical ionisation energy without its spin–orbit shift. Its peak is 8% above that on Hartree–Fock's levels, and its rate at kT = 3 eV is 7% above theirs."}, "in_ωB97M-V": {"dipole_moment_D": 1.64, "mean_polarisability_Å³": 10.2}, "atoms_in_ωB97X-D3(BJ)_Å": "Al 0.000 0.000 0.000; Cl -1.959 -0.554 0.508; Br 1.155 -1.370 -1.369", "run_times": ["ωB97X-D3(BJ) relaxations of a neutral species, with its vibrations, and its single points in four functionals and with spin–orbit coupling, and its ions at that structure, its Hartree–Fock orbitals and its dipole in small fields, in PySCF (3 atoms): 109 s on 4 vCPUs (AMD EPYC).", "ωB97X-D3(BJ) single points of a neutral and its cation, with the neutral's Hartree–Fock orbitals and G0W0 levels, in PySCF (3 atoms): 65 s on 4 vCPUs (Intel Xeon)."]}